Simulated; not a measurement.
{"formula": "CuAuIn2Se4", "space_group": "I-42m", "property": "plasma frequency and Fermi velocity", "method": {"name": "r²SCAN+rVV10", "program": "The DFT code and BoltzTraP2 26.3.1", "known_error": "In our tests on 28 metals, its plasma frequencies missed the measured ones by 13% in the median and were mostly too high, most of all in the magnets Fe and FeSn, at 1.7 and 2.6 times the measured."}, "notes": ["The remaining notes are on the crystal's structure and ground state.", "r²SCAN+rVV10 puts Cu's and Ag's filled d levels too high, so such a compound's gap is typically 0.6 to 1.1 eV too narrow, and can close."], "caution": "Some of these results are doubtful; see the notes after them.", "values": {"plasma_frequency_eV": null, "rms_fermi_velocity_1e5_m_per_s": null, "resistivity_times_mean_free_path_1e-16_ohm_m2": null}, "structure": {"cell": {"a": 5.918, "c": 11.695}, "sites": [["Cu", "2a", 0, 0, 0], ["Au", "2b", 0, 0, 0.5], ["In", "4d", 0, 0.5, 0.25], ["Se", "8i", 0.2353, 0.2353, 0.1159]], "relaxed_in": "r²SCAN+rVV10", "starting_structure": "a calculated one from the Alexandria database"}, "ground_state": {"method": "r²SCAN+rVV10", "program": "dft", "energy_above_hull_meV_per_atom": 55, "magnetic_order": "none"}, "notes_on_the_results": {"notes": ["BoltzTraP2 interpolated the bands from 4641 irreducible k-points. The sums over the Fermi surface are at 300 K, without spin–orbit coupling. The plasma frequency is Drude's, unscreened. All electrons are taken to have one mean free path λ, which isn't calculated. Correlations that make electrons heavier are left out. The figures below failed a check, so they are only a guide, and aren't given as values.", "The plasma frequency is 0.23 eV in the ab plane and 0.21 along c, with a root mean square of 0.22. The root-mean-square velocity is 3.03 × 10⁵ m/s. On their own k-mesh, these sums have 0.005 states per eV and atom at the Fermi level.", "The resistivity times λ is 3300 × 10⁻¹⁶ Ω m² in the ab plane and 4300 along c, with a harmonic mean of 3600. A product of over 999 isn't given as a value, since it is only rough, and the k-mesh's noise can make it far too low.", "With under 0.02 states per eV and atom at the Fermi level the sums are unsure, since the k-meshes may miss or misjudge such small pockets of carriers. The valence and conduction bands overlap by next to nothing, if at all, so the number of carriers depends strongly on the temperature."]}, "run_times": {"this_property": ["r²SCAN+rVV10 single point with band energies (8 atoms, 245 k-points, bands at 46 k-points): 28 s on 4 vCPUs (AMD EPYC).", "r²SCAN+rVV10 single point with band energies, 12 runs (8 atoms, 245 k-points): from 19 s (bands at 105 k-points) to 82 s (bands at 1,590 k-points) on 16 vCPUs (AMD EPYC), summing to 8.6 min.", "BoltzTraP2, band interpolation and Boltzmann transport, 5 runs (8 atoms, 4 bands): from 3 s (46 irreducible k-points) to 15 s (1,590 irreducible k-points) on 4 vCPUs (AMD EPYC), summing to 30 s.", "BoltzTraP2, band interpolation and Boltzmann transport (8 atoms, 4 bands, 4,641 irreducible k-points): 99 s on 32 vCPUs (Intel Xeon).", "Together these used 3.2 vCPU-hours."]}}